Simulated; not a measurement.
{"formula": "BaSnO2", "space_group": "P2_1/c", "property": "band gap", "method": {"name": "HSE06, without phonons or spin–orbit coupling, but for the values that name the coupling", "program": "dft", "known_error": "In our tests on 31 oxides and halides of Zn, Cd, Ga, In, Ge, Sn or Sb, HSE06's gap was nearly always narrower than the measured one, by 0.55 eV on average."}, "notes": ["The change that spin–orbit coupling makes to the gap is from HSE06 made self-consistent with it.", "Coordinates of k are in the reciprocal axes of the conventional cell."], "values": {"band_gap_eV": 2.22, "gap_type": "direct", "valence_top_at": "zone-boundary point k = (0.5, 0, 0)", "conduction_bottom_at": "zone-boundary point k = (0.5, 0, 0)", "least_direct_gap_eV": 2.22, "band_gap_with_spin_orbit_eV": 2.21, "least_direct_gap_with_spin_orbit_eV": 2.21}, "structure": {"cell": {"a": 5.268, "b": 11.015, "c": 5.464, "beta": 92.37}, "sites": [["Ba", "4e", 0.0149, 0.1263, 0.2418], ["Sn", "4e", 0.4893, 0.6285, 0.7556], ["O", "4e", 0.1221, 0.1288, 0.7329], ["O", "4e", 0.448, 0.6979, 0.1063]], "relaxed_in": "r²SCAN", "starting_structure": "a calculated one from the Open Quantum Materials Database"}, "ground_state": {"method": "r²SCAN", "program": "dft", "energy_above_hull_meV_per_atom": 89, "band_gap_eV": 1.8, "band_gap_with_spin_orbit_eV": 1.8, "magnetic_order": "none"}, "notes_on_the_results": {"notes": ["The valence bands are as high at a point near k = (0.5, 0.39, 0), to within 0.01 eV."]}, "run_times": {"this_property": ["HSE06 single point with band energies, 2 runs (16 atoms): 14 s (12 k-points, bands at 1 k-point) and 25 s (30 k-points, bands at 3 k-points) on 16 vCPUs (AMD EPYC).", "HSE06+SOC single point with band energies (16 atoms, 12 k-points, bands at 1 k-point): 1.8 min on 16 vCPUs (AMD EPYC).", "Together these used 39 vCPU-minutes."]}}